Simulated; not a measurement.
{"formula": "Cs5As2Br12", "space_group": "R-3m", "property": "orbital make-up of the electronic states", "method": {"name": "r²SCAN+rVV10, with Löwdin's projections of the states", "program": "our DFT code", "known_error": "In our tests on 61 crystals, our DFT code and VASP agreed within 0.05 eV on a centre and 1 point on a share nine times in ten, but another choice of orbitals often changes a share by 10 to 60% of itself, and typically moves a centre by 0.1 eV, or by 0.3 for an early metal's d and 0.7 for a metal's p."}, "notes": ["Our DFT code projects the states on free atoms' orbitals, made orthogonal by Löwdin's method, and our own script averages over energy, so counts and shares are approximate.", "A shell's centre is the mean energy of the middle 80% of its filled states, over all its element's atoms, and its marks are the means around their 10% and 90% points. Its count includes its share of the bonds, so a formally empty shell has one too.", "Energies are from the Fermi level, and states are counted down to −17 eV. A shell may have gaps between its marks, so its centre is a mean and needn't be a level. Weight in a distant band can pull a mark far out, and the centre too.", "Densities of states are of both spins, and are converged to about 5%, except beside narrow peaks and in dips. Those at the Fermi level are averaged over about 0.1 eV, so beside a steep edge they take in its tail.", "The empty d shell of Cs isn't projected on, though those of Ca, Sr and Ba are. So the other atoms' figures take in part of that weight, and can read up to about a fifth higher than they would beside one of those three.", "The rest of the states lies in shells that aren't named, such as most elements' outer s, or in no orbital, as between the atoms. Most metals' empty p shells aren't projected on, so their neighbours' counts and shares take in part of that weight.", "These states are calculated without spin–orbit coupling, which would split Br 4p and Cs 5p."], "caution": "The crystal's structure or ground state is in some doubt; see the notes after the results.", "values": {"filled_shells": {"Cs 5p": {"electrons_per_atom": 6.0, "centre_eV": -7.16, "lower_mark_eV": -7.5, "upper_mark_eV": -6.8}, "As 4s": {"electrons_per_atom": 1.9, "centre_eV": -9.98, "lower_mark_eV": -15.1, "upper_mark_eV": -2.0}, "As 4p": {"electrons_per_atom": 2.5, "centre_eV": null, "lower_mark_eV": null, "upper_mark_eV": -3.7}, "Br 4p": {"electrons_per_atom": 5.5, "centre_eV": -1.69, "lower_mark_eV": -3.7, "upper_mark_eV": -0.8}}, "states_at_the_fermi_level_per_eV_per_atom": 0.49, "mean_states_per_eV_per_atom_in_ranges_from_the_fermi_level": {"−1.5 to 0 eV": 1.1, "−0.3 to 0 eV": 0.38, "0 to 0.3 eV": 0.17, "0 to 1.5 eV": 0.034}, "shares_at_the_fermi_level_percent": {"Br 4p": 81, "As 4s": 17, "the rest": 1}, "states_at_the_fermi_level_per_eV_per_atom_of_its_element": {"As 4s": 0.81, "As 4p": 0.019, "Br 4p": 0.63}}, "structure": {"cell": {"a": 7.571, "c": 44.367}, "sites": [["Cs", "3a", 0, 0, 0], ["Cs", "6c", 0, 0, 0.2015], ["Cs", "6c", 0, 0, 0.4012], ["As", "6c", 0, 0, 0.0979], ["Br", "18h", 0.1602, 0.8398, 0.1311], ["Br", "18h", 0.1665, 0.8335, 0.7296]], "relaxed_in": "r²SCAN+rVV10", "starting_structure": "a calculated one from the Alexandria database"}, "ground_state": {"method": "r²SCAN+rVV10", "program": "our DFT code", "energy_above_hull_meV_per_atom": 50, "magnetic_order": "none"}, "notes_on_the_results": {"notes": ["Part of As 4p lies far down, among the s bands, which pull its lower mark down to −12.9 eV, and can pull its centre too, which comes out at −4.78 eV, so neither is given as a value.", "Within 1.5 eV of the Fermi level the density of states, per eV and atom and averaged over about 0.1 eV, is highest (2.38) at the lower end of that range. Within 1.5 eV of the Fermi level it is lowest (0.000) at the upper end of that range.", "The remaining notes are on the crystal's structure and ground state.", "The crystal's relaxation began in space group C2/m with 19 atoms in the primitive cell, and ended within 0.03 Å of the higher symmetry of space group R-3m.", "In our runs, under 1% of the halogen-rich crystals that began from a measured structure were metals without moments. So the real crystal may distort, split its valences or take moments, and have a gap, though HSE06 seldom opened one in such a metal's own structure."]}, "run_times": {"this_property": ["Our DFT code, r²SCAN+rVV10 single point with density of states (19 atoms, 108 k-points, 500-point k-mesh for the density of states): 2.0 min on 16 vCPUs (Intel Xeon)."]}}